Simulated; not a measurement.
{"material": "amorphous Ca₀.₅Ti₀.₅O₁.₀₉N₀.₂₇ on 4H-SiC", "family": "amorphous insulators on GaN and silicon carbide", "design": {"channel": "4H-SiC", "host": "Ti", "guest": "Ca", "share": 0.5, "nitrogen": 0.2}, "what": "one periodic stack of amorphous Ca₀.₅Ti₀.₅O₁.₀₉N₀.₂₇ and 4H-SiC(0001), with two interfaces", "formula": "Ca22Ti22C120H24N14O57Si120", "method": "Quenched from the melt with the learned potential PET-MAD, and partly relaxed in r²SCAN with the channel's inner planes held. The barriers use this stack's line-up, HSE06 edges for the channel, and dielectric-dependent PBE0 edges for the vibrating glass. The channel is two mirrored halves, whose backs are capped with hydrogen and face each other across a gap.", "check_against_measurements": {"summary": "Barriers for holes were compared with 18 photoemission values from three groups, mostly of simple oxides on GaN. A change of insulator within one group's values was 0.63 eV off, against 1.03 eV for predicting no change, but among the metal oxides alone it was hardly better than predicting no change. Barriers for electrons failed the same check (1.6 eV off, no better than no change), and oxynitrides, the interface's own dipole and the other properties are unchecked.", "properties": {"barrier for holes": {"bar": "missed, with an error in a change of 0.63 eV, where 0.5 was allowed and predicting no change gives 1.03", "least_change_taken_as_resolved": "0.65 eV"}}, "failed": {"barrier for electrons": "an error in a change of 1.63 eV, against a bar of 0.50 and 1.60 for predicting no change"}}, "known_limit": "Against 12 measured cases on GaN and SiC, ten of this method's conduction edges were within about 0.8 eV, as often high as low. MgO's was about 3 eV too low, and that of an oxide of Al and Ti 1.5 eV too high. So a change in the barrier for electrons between insulators was no better than predicting none.", "caveats": ["By our own rule, a cell is partly crystallised if its cations' strongest Bragg peak is over half a perfect crystal's. Glassy ones have 0.15 to 0.4 of it, and some lie between.", "The hybrid's gaps of these glasses can miss those of real films by about 2 eV either way. Silica's is 9.9 eV against a measured 8.9 (Afanas'ev and Stesmans, 2000), and MgO's barriers on GaN are 2.3 eV for holes and 0.1 for electrons, against a measured 1.2 and 2.8 (Supardan and colleagues, 2019)."], "quench_ps": 13.8, "partly_crystallised": false, "strongest_bragg_peak_of_the_cations": 0.221, "barriers_ev": {"electrons": 1.097, "holes": 0.349}, "r2scan_gap_at_one_k_point_ev": 1.306, "largest_force_left_ev_angstrom": 0.051, "structure_from_learned_potential": {"lattice_angstrom": [[9.228, 5.328, 0.0], [-9.228, 5.328, 0.0], [0.0, 0.0, 46.426]], "sites_fractional": [["Si", 0.0051, 0.5076, 0.5914], ["Si", 0.1625, 0.8366, 0.5919], ["Si", 0.0038, 0.0048, 0.5903], ["Si", 0.1686, 0.3337, 0.5913], ["Si", 0.3292, 0.6645, 0.5911], ["Si", 0.3354, 0.1684, 0.5901], ["Si", 0.5004, 0.5013, 0.5908], ["Si", 0.6669, 0.8348, 0.583], ["Si", 0.503, 0.0076, 0.5897], ["Si", 0.6699, 0.3373, 0.5897], ["Si", 0.8359, 0.6737, 0.5913], ["Si", 0.8353, 0.172, 0.5914], ["C", 0.1693, 0.6726, 0.577], ["C", 0.3331, 0.0006, 0.5768], ["C", 0.1681, 0.1688, 0.5765], ["C", 0.334, 0.5012, 0.5771], ["C", 0.499, 0.8349, 0.578], ["C", 0.5021, 0.337, 0.5767], ["C", 0.6665, 0.6674, 0.5766], ["C", 0.8346, 0.0033, 0.5775], ["C", 0.6706, 0.1706, 0.5761], ["C", 0.8361, 0.5061, 0.5775], ["C", 0.999, 0.8376, 0.5765], ["C", 0.0024, 0.3366, 0.5778], ["Si", 0.1668, 0.6676, 0.5365], ["Si", 0.3327, 0.9999, 0.5363], ["Si", 0.1671, 0.167, 0.5361], ["Si", 0.3326, 0.4994, 0.5364], ["Si", 0.4987, 0.8333, 0.5356], ["Si", 0.4999, 0.3337, 0.5361], ["Si", 0.6666, 0.6659, 0.5353], ["Si", 0.8343, 0.0012, 0.5355], ["Si", 0.6677, 0.168, 0.5359], ["Si", 0.8343, 0.5014, 0.5366], ["Si", 0.0004, 0.834, 0.5362], ["Si", 0.0004, 0.3342, 0.5367], ["C", 0.1667, 0.5, 0.5226], ["C", 0.3333, 0.8333, 0.5226], ["C", 0.1667, 1.0, 0.5226], ["C", 0.3333, 0.3333, 0.5226], ["C", 0.5, 0.6667, 0.5226], ["C", 0.5, 0.1667, 0.5226], ["C", 0.6667, 0.5, 0.5226], ["C", 0.8333, 0.8333, 0.5226], ["C", 0.6667, 1.0, 0.5226], ["C", 0.8333, 0.3333, 0.5226], ["C", 0.0, 0.6667, 0.5226], ["C", 0.0, 0.1667, 0.5226], ["Si", 0.1667, 0.5, 0.4818], ["Si", 0.3333, 0.8333, 0.4818], ["Si", 0.1667, 1.0, 0.4818], ["Si", 0.3333, 0.3333, 0.4818], ["Si", 0.5, 0.6667, 0.4818], ["Si", 0.5, 0.1667, 0.4818], ["Si", 0.6667, 0.5, 0.4818], ["Si", 0.8333, 0.8333, 0.4818], ["Si", 0.6667, 1.0, 0.4818], ["Si", 0.8333, 0.3333, 0.4818], ["Si", 0.0, 0.6667, 0.4818], ["Si", 0.0, 0.1667, 0.4818], ["C", 0.1667, 0.6667, 0.4682], ["C", 0.3333, 0.0, 0.4682], ["C", 0.1667, 0.1667, 0.4682], ["C", 0.3333, 0.5, 0.4682], ["C", 0.5, 0.8333, 0.4682], ["C", 0.5, 0.3333, 0.4682], ["C", 0.6667, 0.6667, 0.4682], ["C", 0.8333, 0.0, 0.4682], ["C", 0.6667, 0.1667, 0.4682], ["C", 0.8333, 0.5, 0.4682], ["C", 0.0, 0.8333, 0.4682], ["C", 0.0, 0.3333, 0.4682], ["Si", 0.1667, 0.6667, 0.4276], ["Si", 0.3333, 0.0, 0.4276], ["Si", 0.1667, 0.1667, 0.4276], ["Si", 0.3333, 0.5, 0.4276], ["Si", 0.5, 0.8333, 0.4276], ["Si", 0.5, 0.3333, 0.4276], ["Si", 0.6667, 0.6667, 0.4276], ["Si", 0.8333, 0.0, 0.4276], ["Si", 0.6667, 0.1667, 0.4276], ["Si", 0.8333, 0.5, 0.4276], ["Si", 0.0, 0.8333, 0.4276], ["Si", 0.0, 0.3333, 0.4276], ["C", 1.0, 0.5, 0.4141], ["C", 0.1667, 0.8333, 0.4141], ["C", 0.0, 0.0, 0.4141], ["C", 0.1667, 0.3333, 0.4141], ["C", 0.3333, 0.6667, 0.4141], ["C", 0.3333, 0.1667, 0.4141], ["C", 0.5, 0.5, 0.4141], ["C", 0.6667, 0.8333, 0.4141], ["C", 0.5, 1.0, 0.4141], ["C", 0.6667, 0.3333, 0.4141], ["C", 0.8333, 0.6667, 0.4141], ["C", 0.8333, 0.1667, 0.4141], ["Si", 1.0, 0.5, 0.3733], ["Si", 0.1667, 0.8333, 0.3733], ["Si", 0.0, 0.0, 0.3733], ["Si", 0.1667, 0.3333, 0.3733], ["Si", 0.3333, 0.6667, 0.3733], ["Si", 0.3333, 0.1667, 0.3733], ["Si", 0.5, 0.5, 0.3733], ["Si", 0.6667, 0.8333, 0.3733], ["Si", 0.5, 1.0, 0.3733], ["Si", 0.6667, 0.3333, 0.3733], ["Si", 0.8333, 0.6667, 0.3733], ["Si", 0.8333, 0.1667, 0.3733], ["C", 0.1667, 0.6667, 0.3598], ["C", 0.3333, 0.0, 0.3598], ["C", 0.1667, 0.1667, 0.3598], ["C", 0.3333, 0.5, 0.3598], ["C", 0.5, 0.8333, 0.3598], ["C", 0.5, 0.3333, 0.3598], ["C", 0.6667, 0.6667, 0.3598], ["C", 0.8333, 0.0, 0.3598], ["C", 0.6667, 0.1667, 0.3598], ["C", 0.8333, 0.5, 0.3598], ["C", 0.0, 0.8333, 0.3598], ["C", 0.0, 0.3333, 0.3598], ["H", 0.1667, 0.6667, 0.3367], ["H", 0.3333, 0.0, 0.3367], ["H", 0.1667, 0.1667, 0.3367], ["H", 0.3333, 0.5, 0.3367], ["H", 0.5, 0.8333, 0.3367], ["H", 0.5, 0.3333, 0.3367], ["H", 0.6667, 0.6667, 0.3367], ["H", 0.8333, 0.0, 0.3367], ["H", 0.6667, 0.1667, 0.3367], ["H", 0.8333, 0.5, 0.3367], ["H", 0.0, 0.8333, 0.3367], ["H", 0.0, 0.3333, 0.3367], ["Si", 0.0, 0.5032, 0.0074], ["Si", 0.161, 0.839, 0.0004], ["Si", 0.999, 0.0038, 0.0017], ["Si", 0.1659, 0.3369, 0.0014], ["Si", 0.3339, 0.6681, 0.9972], ["Si", 0.333, 0.168, 0.0083], ["Si", 0.4927, 0.4976, 0.996], ["Si", 0.6687, 0.8404, 0.9995], ["Si", 0.4994, 0.003, 0.9983], ["Si", 0.6673, 0.3293, 0.9976], ["Si", 0.834, 0.6719, 0.9968], ["Si", 0.8277, 0.1666, 0.0021], ["C", 0.1673, 0.672, 0.0127], ["C", 0.3316, 0.0, 0.0142], ["C", 0.1674, 0.1704, 0.0148], ["C", 0.3328, 0.5023, 0.0135], ["C", 0.499, 0.8355, 0.0124], ["C", 0.5028, 0.3358, 0.0119], ["C", 0.6637, 0.6666, 0.011], ["C", 0.8331, 0.0035, 0.015], ["C", 0.6632, 0.1676, 0.0142], ["C", 0.8306, 0.5012, 0.0119], ["C", 0.9958, 0.8347, 0.0141], ["C", 0.9976, 0.3344, 0.0145], ["Si", 0.1676, 0.668, 0.0545], ["Si", 0.3333, 0.9995, 0.0551], ["Si", 0.1667, 0.1673, 0.0556], ["Si", 0.3347, 0.5017, 0.0537], ["Si", 0.5002, 0.8334, 0.0534], ["Si", 0.5014, 0.3348, 0.0543], ["Si", 0.6657, 0.667, 0.0528], ["Si", 0.8323, 0.9995, 0.0548], ["Si", 0.6655, 0.1663, 0.0543], ["Si", 0.8322, 0.5002, 0.0542], ["Si", 0.9983, 0.833, 0.0543], ["Si", 0.9996, 0.3334, 0.0554], ["C", 0.1667, 0.5, 0.0677], ["C", 0.3333, 0.8333, 0.0677], ["C", 0.1667, 1.0, 0.0677], ["C", 0.3333, 0.3333, 0.0677], ["C", 0.5, 0.6667, 0.0677], ["C", 0.5, 0.1667, 0.0677], ["C", 0.6667, 0.5, 0.0677], ["C", 0.8333, 0.8333, 0.0677], ["C", 0.6667, 1.0, 0.0677], ["C", 0.8333, 0.3333, 0.0677], ["C", 0.0, 0.6667, 0.0677], ["C", 0.0, 0.1667, 0.0677], ["Si", 0.1667, 0.5, 0.1085], ["Si", 0.3333, 0.8333, 0.1085], ["Si", 0.1667, 1.0, 0.1085], ["Si", 0.3333, 0.3333, 0.1085], ["Si", 0.5, 0.6667, 0.1085], ["Si", 0.5, 0.1667, 0.1085], ["Si", 0.6667, 0.5, 0.1085], ["Si", 0.8333, 0.8333, 0.1085], ["Si", 0.6667, 1.0, 0.1085], ["Si", 0.8333, 0.3333, 0.1085], ["Si", 0.0, 0.6667, 0.1085], ["Si", 0.0, 0.1667, 0.1085], ["C", 0.1667, 0.6667, 0.1221], ["C", 0.3333, 0.0, 0.1221], ["C", 0.1667, 0.1667, 0.1221], ["C", 0.3333, 0.5, 0.1221], ["C", 0.5, 0.8333, 0.1221], ["C", 0.5, 0.3333, 0.1221], ["C", 0.6667, 0.6667, 0.1221], ["C", 0.8333, 0.0, 0.1221], ["C", 0.6667, 0.1667, 0.1221], ["C", 0.8333, 0.5, 0.1221], ["C", 0.0, 0.8333, 0.1221], ["C", 0.0, 0.3333, 0.1221], ["Si", 0.1667, 0.6667, 0.1627], ["Si", 0.3333, 0.0, 0.1627], ["Si", 0.1667, 0.1667, 0.1627], ["Si", 0.3333, 0.5, 0.1627], ["Si", 0.5, 0.8333, 0.1627], ["Si", 0.5, 0.3333, 0.1627], ["Si", 0.6667, 0.6667, 0.1627], ["Si", 0.8333, 0.0, 0.1627], ["Si", 0.6667, 0.1667, 0.1627], ["Si", 0.8333, 0.5, 0.1627], ["Si", 0.0, 0.8333, 0.1627], ["Si", 0.0, 0.3333, 0.1627], ["C", 1.0, 0.5, 0.1761], ["C", 0.1667, 0.8333, 0.1761], ["C", 0.0, 0.0, 0.1761], ["C", 0.1667, 0.3333, 0.1761], ["C", 0.3333, 0.6667, 0.1761], ["C", 0.3333, 0.1667, 0.1761], ["C", 0.5, 0.5, 0.1761], ["C", 0.6667, 0.8333, 0.1761], ["C", 0.5, 1.0, 0.1761], ["C", 0.6667, 0.3333, 0.1761], ["C", 0.8333, 0.6667, 0.1761], ["C", 0.8333, 0.1667, 0.1761], ["Si", 1.0, 0.5, 0.2169], ["Si", 0.1667, 0.8333, 0.2169], ["Si", 0.0, 0.0, 0.2169], ["Si", 0.1667, 0.3333, 0.2169], ["Si", 0.3333, 0.6667, 0.2169], ["Si", 0.3333, 0.1667, 0.2169], ["Si", 0.5, 0.5, 0.2169], ["Si", 0.6667, 0.8333, 0.2169], ["Si", 0.5, 1.0, 0.2169], ["Si", 0.6667, 0.3333, 0.2169], ["Si", 0.8333, 0.6667, 0.2169], ["Si", 0.8333, 0.1667, 0.2169], ["C", 0.1667, 0.6667, 0.2305], ["C", 0.3333, 0.0, 0.2305], ["C", 0.1667, 0.1667, 0.2305], ["C", 0.3333, 0.5, 0.2305], ["C", 0.5, 0.8333, 0.2305], ["C", 0.5, 0.3333, 0.2305], ["C", 0.6667, 0.6667, 0.2305], ["C", 0.8333, 0.0, 0.2305], ["C", 0.6667, 0.1667, 0.2305], ["C", 0.8333, 0.5, 0.2305], ["C", 0.0, 0.8333, 0.2305], ["C", 0.0, 0.3333, 0.2305], ["H", 0.1667, 0.6667, 0.2536], ["H", 0.3333, 0.0, 0.2536], ["H", 0.1667, 0.1667, 0.2536], ["H", 0.3333, 0.5, 0.2536], ["H", 0.5, 0.8333, 0.2536], ["H", 0.5, 0.3333, 0.2536], ["H", 0.6667, 0.6667, 0.2536], ["H", 0.8333, 0.0, 0.2536], ["H", 0.6667, 0.1667, 0.2536], ["H", 0.8333, 0.5, 0.2536], ["H", 0.0, 0.8333, 0.2536], ["H", 0.0, 0.3333, 0.2536], ["Ti", 0.8635, 0.0258, 0.9451], ["Ti", 0.8556, 0.0724, 0.7755], ["O", 0.6663, 0.328, 0.6247], ["O", 0.1284, 0.9923, 0.6715], ["Ti", 0.77, 0.2515, 0.9328], ["O", 0.511, 0.5178, 0.6262], ["O", 0.0052, 0.2446, 0.7857], ["O", 0.4032, 0.0226, 0.6725], ["Ca", 0.0288, 0.4147, 0.8845], ["Ti", 0.3451, 0.9831, 0.7085], ["Ti", 0.6143, 0.5358, 0.8763], ["O", 0.8878, 0.4498, 0.8175], ["Ti", 0.3605, 0.3152, 0.7102], ["Ca", 0.8881, 0.0308, 0.8773], ["Ca", 0.0249, 0.9883, 0.7151], ["N", 0.0123, 0.0277, 0.9658], ["N", 0.1737, 0.0712, 0.7907], ["N", 0.1195, 0.0678, 0.8542], ["Ti", 0.6704, 0.2229, 0.7071], ["O", 0.5421, 0.6413, 0.8896], ["O", 0.7949, 0.3712, 0.7299], ["O", 0.6544, 0.9636, 0.8677], ["O", 0.5402, 0.4489, 0.7192], ["O", 0.15, 0.3325, 0.9671], ["Ca", 0.275, 0.3506, 0.7744], ["O", 0.9188, 0.4451, 0.9254], ["O", 0.9436, 0.5834, 0.8734], ["O", 0.7354, 0.6333, 0.8464], ["Ti", 0.0797, 0.9356, 0.9376], ["N", 0.5201, 0.0932, 0.8374], ["Ti", 0.9073, 0.5968, 0.9098], ["O", 0.5277, 0.0533, 0.7246], ["Ca", 0.6834, 0.7472, 0.8115], ["O", 0.8394, 0.1682, 0.6265], ["O", 0.4682, 0.3545, 0.8711], ["N", 0.2934, 0.1196, 0.7261], ["O", 0.5147, 0.0251, 0.6244], ["N", 0.4682, 0.4745, 0.9596], ["N", 0.8286, 0.6655, 0.7915], ["Ca", 0.1542, 0.8705, 0.8664], ["O", 0.0438, 0.1814, 0.6773], ["Ti", 0.1859, 0.1612, 0.6506], ["Ca", 0.2928, 0.6034, 0.7157], ["Ca", 0.4849, 0.2788, 0.9283], ["N", 0.3414, 0.1674, 0.627], ["N", 0.7745, 0.1494, 0.6871], ["O", 0.8949, 0.9535, 0.8012], ["Ti", 0.9496, 0.835, 0.6544], ["O", 0.2358, 0.553, 0.7715], ["O", 0.3261, 0.6533, 0.6262], ["Ti", 0.0069, 0.8535, 0.7869], ["Ti", 0.8647, 0.0774, 0.661], ["O", 0.4689, 0.7834, 0.8134], ["O", 0.0296, 0.8319, 0.7494], ["Ca", 0.6615, 0.6824, 0.9362], ["O", 0.1353, 0.8328, 0.6262], ["O", 0.2472, 0.3232, 0.8215], ["O", 0.2252, 0.4357, 0.9109], ["O", 0.6181, 0.3041, 0.6772], ["Ca", 0.6488, 0.4707, 0.7619], ["Ti", 0.5465, 0.046, 0.8755], ["Ca", 0.1096, 0.4597, 0.8141], ["Ti", 0.2959, 0.4821, 0.9461], ["O", 0.8928, 0.9109, 0.9184], ["O", 0.3647, 0.9531, 0.7795], ["O", 0.369, 0.8898, 0.886], ["O", 0.2453, 0.0749, 0.9254], ["O", 0.8251, 0.6925, 0.6259], ["N", 0.8206, 0.8891, 0.6725], ["Ti", 0.3216, 0.0921, 0.7671], ["Ti", 0.8852, 0.6135, 0.8247], ["O", 0.877, 0.1617, 0.9163], ["O", 0.2334, 0.7898, 0.7088], ["O", 0.7082, 0.5319, 0.9096], ["O", 0.1831, 0.3275, 0.6265], ["N", 0.6316, 0.1925, 0.9057], ["Ti", 0.0799, 0.1359, 0.8223], ["Ca", 0.2501, 0.3457, 0.8695], ["O", 0.0068, 0.0199, 0.6258], ["O", 0.9188, 0.6892, 0.6794], ["O", 0.0658, 0.7808, 0.9136], ["O", 0.8208, 0.1642, 0.9673], ["Ca", 0.7835, 0.2202, 0.8278], ["N", 0.448, 0.6244, 0.6783], ["Ti", 0.422, 0.6817, 0.7767], ["O", 0.8616, 0.0382, 0.7373], ["Ca", 0.6432, 0.9034, 0.7095], ["O", 0.6721, 0.3191, 0.9627], ["O", 0.214, 0.539, 0.8558], ["O", 0.4887, 0.7669, 0.7435], ["Ca", 0.9911, 0.6257, 0.7197], ["O", 0.0654, 0.7805, 0.8205], ["Ca", 0.4203, 0.727, 0.8633], ["Ti", 0.5054, 0.9752, 0.8051], ["O", 0.9786, 0.2302, 0.8486], ["O", 0.067, 0.5008, 0.6919], ["Ca", 0.8639, 0.374, 0.6561], ["O", 0.8442, 0.6787, 0.9624], ["N", 0.3207, 0.658, 0.9611], ["O", 0.4898, 0.0119, 0.9644], ["O", 0.2352, 0.3615, 0.7268], ["Ca", 0.9924, 0.2917, 0.7156], ["Ca", 0.3952, 0.2193, 0.8286], ["Ca", 0.3256, 0.8521, 0.9349], ["O", 0.1601, 0.8581, 0.9661], ["Ca", 0.1782, 0.7022, 0.6578], ["O", 0.4586, 0.2699, 0.7803], ["Ca", 0.6499, 0.5587, 0.6704], ["Ti", 0.3608, 0.5168, 0.6488], ["N", 0.689, 0.0582, 0.7905], ["Ti", 0.4989, 0.1658, 0.6452], ["O", 0.3352, 0.3248, 0.6709], ["O", 0.0159, 0.5197, 0.6258], ["O", 0.5057, 0.5726, 0.783], ["O", 0.6945, 0.8701, 0.9643]]}, "structure_after_r2scan": {"lattice_angstrom": [[9.228, 5.328, 0.0], [-9.228, 5.328, 0.0], [0.0, 0.0, 46.426]], "sites_fractional": [["Si", 0.0038, 0.5033, 0.5913], ["Si", 0.1623, 0.8323, 0.5918], ["Si", 0.0032, 0.0011, 0.59], ["Si", 0.1686, 0.3305, 0.5912], ["Si", 0.3292, 0.6606, 0.5913], ["Si", 0.3356, 0.1649, 0.59], ["Si", 0.5004, 0.4984, 0.5904], ["Si", 0.6667, 0.8323, 0.5832], ["Si", 0.5022, 0.0041, 0.5897], ["Si", 0.6689, 0.3338, 0.5897], ["Si", 0.8354, 0.6697, 0.5911], ["Si", 0.8346, 0.168, 0.5911], ["C", 0.1689, 0.6687, 0.577], ["C", 0.3326, 0.9971, 0.5766], ["C", 0.168, 0.1658, 0.5765], ["C", 0.334, 0.4984, 0.5769], ["C", 0.4984, 0.8319, 0.5779], ["C", 0.5019, 0.3341, 0.5766], ["C", 0.6666, 0.6653, 0.5765], ["C", 0.8344, 0.0004, 0.5771], ["C", 0.6699, 0.1675, 0.5761], ["C", 0.8352, 0.5026, 0.5774], ["C", 0.999, 0.8343, 0.5765], ["C", 0.0021, 0.3334, 0.5777], ["Si", 0.1669, 0.6669, 0.5366], ["Si", 0.3327, 0.9993, 0.5364], ["Si", 0.1673, 0.1664, 0.5362], ["Si", 0.3325, 0.4989, 0.5364], ["Si", 0.4987, 0.8328, 0.5357], ["Si", 0.4998, 0.3332, 0.5362], ["Si", 0.6667, 0.6657, 0.5354], ["Si", 0.8341, 0.0005, 0.5355], ["Si", 0.6676, 0.1676, 0.536], ["Si", 0.8341, 0.5007, 0.5367], ["Si", 0.0004, 0.8334, 0.5363], ["Si", 0.0004, 0.3337, 0.5368], ["C", 0.1667, 0.5, 0.5226], ["C", 0.3333, 0.8333, 0.5226], ["C", 0.1667, 1.0, 0.5226], ["C", 0.3333, 0.3333, 0.5226], ["C", 0.5, 0.6667, 0.5226], ["C", 0.5, 0.1667, 0.5226], ["C", 0.6667, 0.5, 0.5226], ["C", 0.8333, 0.8333, 0.5226], ["C", 0.6667, 1.0, 0.5226], ["C", 0.8333, 0.3333, 0.5226], ["C", 0.0, 0.6667, 0.5226], ["C", 0.0, 0.1667, 0.5226], ["Si", 0.1667, 0.5, 0.4818], ["Si", 0.3333, 0.8333, 0.4818], ["Si", 0.1667, 1.0, 0.4818], ["Si", 0.3333, 0.3333, 0.4818], ["Si", 0.5, 0.6667, 0.4818], ["Si", 0.5, 0.1667, 0.4818], ["Si", 0.6667, 0.5, 0.4818], ["Si", 0.8333, 0.8333, 0.4818], ["Si", 0.6667, 1.0, 0.4818], ["Si", 0.8333, 0.3333, 0.4818], ["Si", 0.0, 0.6667, 0.4818], ["Si", 0.0, 0.1667, 0.4818], ["C", 0.1667, 0.6667, 0.4682], ["C", 0.3333, 0.0, 0.4682], ["C", 0.1667, 0.1667, 0.4682], ["C", 0.3333, 0.5, 0.4682], ["C", 0.5, 0.8333, 0.4682], ["C", 0.5, 0.3333, 0.4682], ["C", 0.6667, 0.6667, 0.4682], ["C", 0.8333, 0.0, 0.4682], ["C", 0.6667, 0.1667, 0.4682], ["C", 0.8333, 0.5, 0.4682], ["C", 0.0, 0.8333, 0.4682], ["C", 0.0, 0.3333, 0.4682], ["Si", 0.1667, 0.6667, 0.4276], ["Si", 0.3333, 0.0, 0.4276], ["Si", 0.1667, 0.1667, 0.4276], ["Si", 0.3333, 0.5, 0.4276], ["Si", 0.5, 0.8333, 0.4276], ["Si", 0.5, 0.3333, 0.4276], ["Si", 0.6667, 0.6667, 0.4276], ["Si", 0.8333, 0.0, 0.4276], ["Si", 0.6667, 0.1667, 0.4276], ["Si", 0.8333, 0.5, 0.4276], ["Si", 0.0, 0.8333, 0.4276], ["Si", 0.0, 0.3333, 0.4276], ["C", 1.0, 0.5, 0.4141], ["C", 0.1667, 0.8333, 0.4141], ["C", 0.0, 0.0, 0.4141], ["C", 0.1667, 0.3333, 0.4141], ["C", 0.3333, 0.6667, 0.4141], ["C", 0.3333, 0.1667, 0.4141], ["C", 0.5, 0.5, 0.4141], ["C", 0.6667, 0.8333, 0.4141], ["C", 0.5, 1.0, 0.4141], ["C", 0.6667, 0.3333, 0.4141], ["C", 0.8333, 0.6667, 0.4141], ["C", 0.8333, 0.1667, 0.4141], ["Si", 1.0, 0.5, 0.3733], ["Si", 0.1667, 0.8333, 0.3733], ["Si", 0.0, 0.0, 0.3733], ["Si", 0.1667, 0.3333, 0.3733], ["Si", 0.3333, 0.6667, 0.3733], ["Si", 0.3333, 0.1667, 0.3733], ["Si", 0.5, 0.5, 0.3733], ["Si", 0.6667, 0.8333, 0.3733], ["Si", 0.5, 1.0, 0.3733], ["Si", 0.6667, 0.3333, 0.3733], ["Si", 0.8333, 0.6667, 0.3733], ["Si", 0.8333, 0.1667, 0.3733], ["C", 0.1667, 0.6667, 0.3598], ["C", 0.3333, 0.0, 0.3598], ["C", 0.1667, 0.1667, 0.3598], ["C", 0.3333, 0.5, 0.3598], ["C", 0.5, 0.8333, 0.3598], ["C", 0.5, 0.3333, 0.3598], ["C", 0.6667, 0.6667, 0.3598], ["C", 0.8333, 0.0, 0.3598], ["C", 0.6667, 0.1667, 0.3598], ["C", 0.8333, 0.5, 0.3598], ["C", 0.0, 0.8333, 0.3598], ["C", 0.0, 0.3333, 0.3598], ["H", 0.1667, 0.6667, 0.3367], ["H", 0.3333, 0.0, 0.3367], ["H", 0.1667, 0.1667, 0.3367], ["H", 0.3333, 0.5, 0.3367], ["H", 0.5, 0.8333, 0.3367], ["H", 0.5, 0.3333, 0.3367], ["H", 0.6667, 0.6667, 0.3367], ["H", 0.8333, 0.0, 0.3367], ["H", 0.6667, 0.1667, 0.3367], ["H", 0.8333, 0.5, 0.3367], ["H", 0.0, 0.8333, 0.3367], ["H", 0.0, 0.3333, 0.3367], ["Si", 1.0, 0.5008, 0.0066], ["Si", 0.1612, 0.8355, 0.0006], ["Si", 1.0, 0.0008, 0.0014], ["Si", 0.1648, 0.3341, 0.0011], ["Si", 0.3335, 0.6652, 0.9969], ["Si", 0.3325, 0.1659, 0.0073], ["Si", 0.493, 0.494, 0.9958], ["Si", 0.6679, 0.8364, 0.9989], ["Si", 0.4987, 0.0009, 0.9982], ["Si", 0.6686, 0.3267, 0.9973], ["Si", 0.8347, 0.6692, 0.997], ["Si", 0.8271, 0.1625, 0.0018], ["C", 0.1674, 0.6691, 0.0129], ["C", 0.3313, 0.9984, 0.0142], ["C", 0.1671, 0.1686, 0.0147], ["C", 0.3326, 0.4996, 0.0134], ["C", 0.4991, 0.8336, 0.0121], ["C", 0.5032, 0.333, 0.0118], ["C", 0.6638, 0.6641, 0.011], ["C", 0.833, 0.0, 0.0147], ["C", 0.6635, 0.1649, 0.0141], ["C", 0.831, 0.499, 0.012], ["C", 0.9965, 0.8324, 0.0142], ["C", 0.9966, 0.3319, 0.0142], ["Si", 0.1673, 0.6673, 0.0544], ["Si", 0.3331, 0.9995, 0.0549], ["Si", 0.1669, 0.167, 0.0553], ["Si", 0.3346, 0.5011, 0.0535], ["Si", 0.5004, 0.833, 0.053], ["Si", 0.5012, 0.3338, 0.054], ["Si", 0.6656, 0.6665, 0.0526], ["Si", 0.8322, 0.9988, 0.0545], ["Si", 0.6655, 0.1657, 0.0541], ["Si", 0.8324, 0.4997, 0.054], ["Si", 0.9983, 0.8327, 0.0542], ["Si", 0.9994, 0.3332, 0.0551], ["C", 0.1667, 0.5, 0.0677], ["C", 0.3333, 0.8333, 0.0677], ["C", 0.1667, 1.0, 0.0677], ["C", 0.3333, 0.3333, 0.0677], ["C", 0.5, 0.6667, 0.0677], ["C", 0.5, 0.1667, 0.0677], ["C", 0.6667, 0.5, 0.0677], ["C", 0.8333, 0.8333, 0.0677], ["C", 0.6667, 1.0, 0.0677], ["C", 0.8333, 0.3333, 0.0677], ["C", 0.0, 0.6667, 0.0677], ["C", 0.0, 0.1667, 0.0677], ["Si", 0.1667, 0.5, 0.1085], ["Si", 0.3333, 0.8333, 0.1085], ["Si", 0.1667, 1.0, 0.1085], ["Si", 0.3333, 0.3333, 0.1085], ["Si", 0.5, 0.6667, 0.1085], ["Si", 0.5, 0.1667, 0.1085], ["Si", 0.6667, 0.5, 0.1085], ["Si", 0.8333, 0.8333, 0.1085], ["Si", 0.6667, 1.0, 0.1085], ["Si", 0.8333, 0.3333, 0.1085], ["Si", 0.0, 0.6667, 0.1085], ["Si", 0.0, 0.1667, 0.1085], ["C", 0.1667, 0.6667, 0.1221], ["C", 0.3333, 0.0, 0.1221], ["C", 0.1667, 0.1667, 0.1221], ["C", 0.3333, 0.5, 0.1221], ["C", 0.5, 0.8333, 0.1221], ["C", 0.5, 0.3333, 0.1221], ["C", 0.6667, 0.6667, 0.1221], ["C", 0.8333, 0.0, 0.1221], ["C", 0.6667, 0.1667, 0.1221], ["C", 0.8333, 0.5, 0.1221], ["C", 0.0, 0.8333, 0.1221], ["C", 0.0, 0.3333, 0.1221], ["Si", 0.1667, 0.6667, 0.1627], ["Si", 0.3333, 0.0, 0.1627], ["Si", 0.1667, 0.1667, 0.1627], ["Si", 0.3333, 0.5, 0.1627], ["Si", 0.5, 0.8333, 0.1627], ["Si", 0.5, 0.3333, 0.1627], ["Si", 0.6667, 0.6667, 0.1627], ["Si", 0.8333, 0.0, 0.1627], ["Si", 0.6667, 0.1667, 0.1627], ["Si", 0.8333, 0.5, 0.1627], ["Si", 0.0, 0.8333, 0.1627], ["Si", 0.0, 0.3333, 0.1627], ["C", 1.0, 0.5, 0.1761], ["C", 0.1667, 0.8333, 0.1761], ["C", 0.0, 0.0, 0.1761], ["C", 0.1667, 0.3333, 0.1761], ["C", 0.3333, 0.6667, 0.1761], ["C", 0.3333, 0.1667, 0.1761], ["C", 0.5, 0.5, 0.1761], ["C", 0.6667, 0.8333, 0.1761], ["C", 0.5, 1.0, 0.1761], ["C", 0.6667, 0.3333, 0.1761], ["C", 0.8333, 0.6667, 0.1761], ["C", 0.8333, 0.1667, 0.1761], ["Si", 1.0, 0.5, 0.2169], ["Si", 0.1667, 0.8333, 0.2169], ["Si", 0.0, 0.0, 0.2169], ["Si", 0.1667, 0.3333, 0.2169], ["Si", 0.3333, 0.6667, 0.2169], ["Si", 0.3333, 0.1667, 0.2169], ["Si", 0.5, 0.5, 0.2169], ["Si", 0.6667, 0.8333, 0.2169], ["Si", 0.5, 1.0, 0.2169], ["Si", 0.6667, 0.3333, 0.2169], ["Si", 0.8333, 0.6667, 0.2169], ["Si", 0.8333, 0.1667, 0.2169], ["C", 0.1667, 0.6667, 0.2305], ["C", 0.3333, 0.0, 0.2305], ["C", 0.1667, 0.1667, 0.2305], ["C", 0.3333, 0.5, 0.2305], ["C", 0.5, 0.8333, 0.2305], ["C", 0.5, 0.3333, 0.2305], ["C", 0.6667, 0.6667, 0.2305], ["C", 0.8333, 0.0, 0.2305], ["C", 0.6667, 0.1667, 0.2305], ["C", 0.8333, 0.5, 0.2305], ["C", 0.0, 0.8333, 0.2305], ["C", 0.0, 0.3333, 0.2305], ["H", 0.1667, 0.6667, 0.2536], ["H", 0.3333, 0.0, 0.2536], ["H", 0.1667, 0.1667, 0.2536], ["H", 0.3333, 0.5, 0.2536], ["H", 0.5, 0.8333, 0.2536], ["H", 0.5, 0.3333, 0.2536], ["H", 0.6667, 0.6667, 0.2536], ["H", 0.8333, 0.0, 0.2536], ["H", 0.6667, 0.1667, 0.2536], ["H", 0.8333, 0.5, 0.2536], ["H", 0.0, 0.8333, 0.2536], ["H", 0.0, 0.3333, 0.2536], ["Ti", 0.8634, 0.015, 0.9448], ["Ti", 0.8591, 0.0415, 0.7757], ["O", 0.6642, 0.3221, 0.6247], ["O", 0.1302, 0.9857, 0.6708], ["Ti", 0.7712, 0.2402, 0.9329], ["O", 0.5112, 0.5116, 0.6257], ["O", 0.0066, 0.2115, 0.7876], ["O", 0.4056, 0.0214, 0.674], ["Ca", 0.0322, 0.3977, 0.8842], ["Ti", 0.3554, 0.9623, 0.7098], ["Ti", 0.614, 0.5071, 0.8769], ["O", 0.8958, 0.4202, 0.8175], ["Ti", 0.3624, 0.2901, 0.7104], ["Ca", 0.8889, 0.0102, 0.8776], ["Ca", 0.0319, 0.9662, 0.7155], ["N", 0.0139, 0.0197, 0.9654], ["N", 0.1731, 0.0393, 0.7913], ["N", 0.1163, 0.0372, 0.8552], ["Ti", 0.672, 0.2049, 0.7064], ["O", 0.5568, 0.6285, 0.8877], ["O", 0.7989, 0.3512, 0.7294], ["O", 0.6567, 0.9438, 0.868], ["O", 0.5389, 0.4249, 0.7202], ["O", 0.1475, 0.3275, 0.9668], ["Ca", 0.2786, 0.3219, 0.7747], ["O", 0.9264, 0.4316, 0.9252], ["O", 0.9517, 0.5702, 0.8734], ["O", 0.7212, 0.5757, 0.8443], ["Ti", 0.0787, 0.9227, 0.9378], ["N", 0.5249, 0.0689, 0.8368], ["Ti", 0.9134, 0.582, 0.9099], ["O", 0.5393, 0.029, 0.7242], ["Ca", 0.6823, 0.7113, 0.8123], ["O", 0.8382, 0.1599, 0.6261], ["O", 0.4622, 0.3253, 0.875], ["N", 0.2997, 0.0948, 0.7273], ["O", 0.5129, 0.0191, 0.6244], ["N", 0.469, 0.4675, 0.9594], ["N", 0.8305, 0.6317, 0.7907], ["Ca", 0.1518, 0.8407, 0.866], ["O", 0.0439, 0.1722, 0.676], ["Ti", 0.1865, 0.1546, 0.6504], ["Ca", 0.2959, 0.579, 0.7159], ["Ca", 0.4837, 0.2616, 0.9286], ["N", 0.3429, 0.1613, 0.6267], ["N", 0.7752, 0.1335, 0.6862], ["O", 0.8928, 0.9181, 0.8009], ["Ti", 0.9539, 0.8253, 0.6541], ["O", 0.2393, 0.5237, 0.771], ["O", 0.3265, 0.6466, 0.6263], ["Ti", 0.0064, 0.8225, 0.7869], ["Ti", 0.8662, 0.064, 0.6599], ["O", 0.4731, 0.7555, 0.8135], ["O", 0.0323, 0.8065, 0.7492], ["Ca", 0.6661, 0.6708, 0.9356], ["O", 0.1359, 0.8249, 0.626], ["O", 0.2518, 0.2929, 0.8223], ["O", 0.2382, 0.4319, 0.9106], ["O", 0.6252, 0.2953, 0.6772], ["Ca", 0.6504, 0.4385, 0.7621], ["Ti", 0.5483, 0.0248, 0.8755], ["Ca", 0.1155, 0.4304, 0.8142], ["Ti", 0.2976, 0.4764, 0.9465], ["O", 0.8912, 0.8962, 0.9187], ["O", 0.3703, 0.9238, 0.7787], ["O", 0.3705, 0.8691, 0.8858], ["O", 0.2451, 0.0611, 0.9256], ["O", 0.8253, 0.6837, 0.6257], ["N", 0.8227, 0.8766, 0.6719], ["Ti", 0.3252, 0.0641, 0.7686], ["Ti", 0.8871, 0.5807, 0.8241], ["O", 0.8802, 0.1489, 0.916], ["O", 0.2398, 0.7689, 0.7081], ["O", 0.7149, 0.5166, 0.91], ["O", 0.1839, 0.3223, 0.6262], ["N", 0.6334, 0.1752, 0.9056], ["Ti", 0.0845, 0.106, 0.8227], ["Ca", 0.2435, 0.3134, 0.8707], ["O", 0.0053, 0.0127, 0.6255], ["O", 0.9298, 0.6818, 0.6793], ["O", 0.0679, 0.7682, 0.9137], ["O", 0.8203, 0.1534, 0.967], ["Ca", 0.7895, 0.1912, 0.8276], ["N", 0.4537, 0.6138, 0.678], ["Ti", 0.4257, 0.6532, 0.7767], ["O", 0.8699, 0.0178, 0.7371], ["Ca", 0.6484, 0.8842, 0.7097], ["O", 0.6768, 0.3154, 0.9624], ["O", 0.2172, 0.5128, 0.8555], ["O", 0.4934, 0.7385, 0.7433], ["Ca", 0.9947, 0.6061, 0.7197], ["O", 0.0656, 0.7506, 0.8205], ["Ca", 0.4197, 0.7018, 0.8642], ["Ti", 0.509, 0.9465, 0.8049], ["O", 0.9847, 0.2089, 0.8497], ["O", 0.0704, 0.4815, 0.6913], ["Ca", 0.865, 0.3599, 0.6559], ["O", 0.8465, 0.6733, 0.9626], ["N", 0.3199, 0.6528, 0.9607], ["O", 0.4871, 0.011, 0.9642], ["O", 0.233, 0.3305, 0.7268], ["Ca", 0.9922, 0.2707, 0.7156], ["Ca", 0.4037, 0.199, 0.8304], ["Ca", 0.326, 0.8461, 0.9348], ["O", 0.1604, 0.8486, 0.9661], ["Ca", 0.1737, 0.6888, 0.6578], ["O", 0.4605, 0.2416, 0.7818], ["Ca", 0.6518, 0.5472, 0.6691], ["Ti", 0.362, 0.5084, 0.6487], ["N", 0.6915, 0.0295, 0.7898], ["Ti", 0.4991, 0.1593, 0.6454], ["O", 0.3384, 0.3128, 0.6713], ["O", 0.0128, 0.5119, 0.6257], ["O", 0.5075, 0.5423, 0.7828], ["O", 0.6917, 0.8591, 0.9637]]}, "definitions": "The barrier for holes is the channel's valence edge less the insulator's, and that for electrons is the insulator's conduction edge less the channel's. By our own rule, the glass's valence edge passes over one filled level for every 20 anions, which in oxides usually puts it 0.2 to 0.7 eV under the highest, and with nitrogen can put it further. Its conduction edge passes over up to as many empty levels that are spread over fewer than ten atoms.", "run_times": ["r²SCAN and HSE06 on the channel's crystal (8 atoms): 8 s on 16 vCPUs (Intel Xeon).", "melt, quench and vibrations of the glass with PET-MAD, 6 runs (109 atoms): 1,620 to 3,304 s each on 4 vCPUs (AMD EPYC).", "r²SCAN relaxation of the glass in the DFT code, 6 runs (109 atoms): 229 to 858 s each on 16 vCPUs (Intel Xeon).", "levels of the glass in the DFT code, once with HSE06 and twice with dielectric-dependent PBE0, 6 runs (109 atoms): 409 to 822 s each on 16 vCPUs (Intel Xeon).", "melt and quench of the insulator on the channel with PET-MAD, 10 runs (283 atoms): 1,119 to 1,711 s each on 16 vCPUs (AMD EPYC).", "r²SCAN relaxation of the stack in the DFT code, 10 runs (379 atoms): 227 to 653 s each on 16 vCPUs (Intel Xeon)."]}